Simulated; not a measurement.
{"series": "Monolayers with Ge on the site of a cation", "what_changes": "the host", "about": "These values are gathered from the members' own records, and the series may have further members that aren't given here. A pair of members is compared in the methods that have both. The methods disagree on it if two put it in opposite orders, each by more than any stated margin, and it's otherwise too close to tell if one is within that margin. Signs are counted likewise. A percentage is null where the mean size is within the margin. Agreement between methods doesn't show that they're right.", "quantities": [{"quantity": "the neutral defect's formation energy, with every element from its own phase, in eV", "methods_and_checks": ["Plane-wave DFT, of single defects or pairs in free-standing monolayers, in cells of 72 to 252 sites at Γ, with no spin–orbit coupling. Each charge's lowest shape and spin was searched for, and charged cells are corrected to a lone defect. HSE06, r²SCAN+rVV10 and rev-vdW-DF2 are relaxed on their own lattices. The screened hybrid, whose exact exchange follows the sheet's screening, is a single point on HSE06's structure. X_Y is X on a site of Y, v a vacancy, ad an adatom and i an interstitial. The levels missed their lab check, by about 15% of the gap against 12 that were measured on substrates, and ordered those no better than chance. HSE06's type of doping was right in 24 of 26 cases. No formation energy was checked against a measurement."], "members": [{"member": "Ge_Mo in MoS₂", "HSE06": 5.69, "r²SCAN+rVV10": 5.39, "rev-vdW-DF2": 5.22}, {"member": "Ge_W in WS₂", "HSE06": 5.71, "r²SCAN+rVV10": 5.38, "rev-vdW-DF2": 5.16}, {"member": "Ge_W in WSe₂", "note": "At the charge 0, r²SCAN+rVV10 has another shape or spin than HSE06, and rev-vdW-DF2 starts from that.", "HSE06": 4.61, "r²SCAN+rVV10": 4.25, "rev-vdW-DF2": 4.02}, {"member": "Ge_Mo in MoSe₂", "note": "At the charge 0, r²SCAN+rVV10 has another shape or spin than HSE06, and rev-vdW-DF2 starts from that.", "HSE06": 4.8, "r²SCAN+rVV10": 4.5, "rev-vdW-DF2": 4.28}, {"member": "Ge_Mo in MoTe₂", "HSE06": 3.45, "r²SCAN+rVV10": 3.19, "rev-vdW-DF2": 3.05}, {"member": "Ge_B in h-BN", "note": "The defect bends or strains the whole cell, so its energies depend on the cell's size, and a substrate would change them.", "HSE06": 4.87, "r²SCAN+rVV10": 4.77, "rev-vdW-DF2": 4.71}, {"member": "Ge_In in InSe", "HSE06": 1.79, "r²SCAN+rVV10": 1.82, "rev-vdW-DF2": 1.27}, {"member": "Ge_Hf in HfS₂", "note": "At the charge 0, r²SCAN+rVV10 has another shape or spin than HSE06, and rev-vdW-DF2 starts from that.", "HSE06": 5.26, "r²SCAN+rVV10": 5.27, "rev-vdW-DF2": 4.84}, {"member": "Ge_Hf in HfSe₂", "HSE06": 4.65, "r²SCAN+rVV10": 4.67, "rev-vdW-DF2": 4.08}, {"member": "Ge_Zr in ZrSe₂", "HSE06": 4.62, "r²SCAN+rVV10": 4.67, "rev-vdW-DF2": 4.08}, {"member": "Ge_Pt in PtSe₂", "note": "Its reservoir is a metal that HSE06 suits poorly. The defect overlaps its images, so this value depends on the cell's size. In r²SCAN+rVV10 it moves by +0.13 eV from Γ to the zone's boundary.", "HSE06": 0.42, "r²SCAN+rVV10": 0.06, "rev-vdW-DF2": 0.01}, {"member": "Ge_Sn in SnS₂", "HSE06": 0.81, "r²SCAN+rVV10": 0.9, "rev-vdW-DF2": 0.71}, {"member": "Ge_Sn in SnSe₂", "HSE06": 0.9, "r²SCAN+rVV10": 0.96, "rev-vdW-DF2": 0.77}, {"member": "Ge_Ga in GaSe", "HSE06": 2.04, "r²SCAN+rVV10": 1.99, "rev-vdW-DF2": 1.62}, {"member": "Ge_Ga in GaS", "HSE06": 2.26, "r²SCAN+rVV10": 2.2, "rev-vdW-DF2": 1.87}, {"member": "Ge_Ga in GaTe", "HSE06": 1.66, "r²SCAN+rVV10": 1.59, "rev-vdW-DF2": 1.25}, {"member": "Ge_Si in MoSi₂N₄", "HSE06": 2.59, "r²SCAN+rVV10": 2.62, "rev-vdW-DF2": 2.58}, {"member": "Ge_Si in WSi₂N₄", "HSE06": 2.57, "r²SCAN+rVV10": 2.61, "rev-vdW-DF2": 2.56}, {"member": "Ge_Sn in SnO", "HSE06": 0.35, "r²SCAN+rVV10": 0.54, "rev-vdW-DF2": 0.38}, {"member": "Ge_Sn in SnS", "HSE06": 0.41, "r²SCAN+rVV10": 0.49, "rev-vdW-DF2": 0.4}, {"member": "Ge_Sn in SnSe", "HSE06": 0.46, "r²SCAN+rVV10": 0.52, "rev-vdW-DF2": 0.42}, {"member": "Ge_Bi in BiOCl", "HSE06": 1.35, "r²SCAN+rVV10": 1.5, "rev-vdW-DF2": 1.43}], "agreement": {"margin": 0.1, "all methods": {"on_each_member's_sign": {"agree": 21, "disagree": 0, "too_close_to_tell": 1}, "on_each_pair's_order": {"agree": 211, "disagree": 4, "too_close_to_tell": 16}}, "r²SCAN+rVV10 against HSE06": {"on_each_member's_sign": {"agree": 21, "disagree": 0, "too_close_to_tell": 1}, "on_each_pair's_order": {"agree": 213, "disagree": 2, "too_close_to_tell": 16}, "mean_difference": -0.0627, "mean_absolute_difference_as_percent_of_the_mean_size": 4.9, "mean_absolute_difference_in_changes_between_members_as_percent_of_their_mean_size": 8.8}, "rev-vdW-DF2 against HSE06": {"on_each_member's_sign": {"agree": 21, "disagree": 0, "too_close_to_tell": 1}, "on_each_pair's_order": {"agree": 215, "disagree": 2, "too_close_to_tell": 14}, "mean_difference": -0.298, "mean_absolute_difference_as_percent_of_the_mean_size": 11.1, "mean_absolute_difference_in_changes_between_members_as_percent_of_their_mean_size": 11.9}}}, {"quantity": "the (+1/0) level, in eV above the middle of each method's own gap", "methods_and_checks": ["Plane-wave DFT, of single defects or pairs in free-standing monolayers, in cells of 72 to 252 sites at Γ, with no spin–orbit coupling. Each charge's lowest shape and spin was searched for, and charged cells are corrected to a lone defect. HSE06, r²SCAN+rVV10 and rev-vdW-DF2 are relaxed on their own lattices. The screened hybrid, whose exact exchange follows the sheet's screening, is a single point on HSE06's structure. X_Y is X on a site of Y, v a vacancy, ad an adatom and i an interstitial. The levels missed their lab check, by about 15% of the gap against 12 that were measured on substrates, and ordered those no better than chance. HSE06's type of doping was right in 24 of 26 cases. No formation energy was checked against a measurement."], "members": [{"member": "Ge_Mo in MoS₂", "note": "HSE06's gap is 2.22 eV. At the charge +1, r²SCAN+rVV10 has another shape or spin than HSE06, and rev-vdW-DF2 starts from that.", "HSE06": -0.8, "screened hybrid": -0.77, "r²SCAN+rVV10": -0.8, "rev-vdW-DF2": -0.88}, {"member": "Ge_W in WS₂", "note": "HSE06's gap is 2.36 eV. At the charge +1, r²SCAN+rVV10 has another shape or spin than HSE06, and rev-vdW-DF2 starts from that.", "HSE06": -0.94, "screened hybrid": -0.91, "r²SCAN+rVV10": -0.91, "rev-vdW-DF2": -0.96}, {"member": "Ge_W in WSe₂", "note": "HSE06's gap is 2.08 eV. At the charge 0, r²SCAN+rVV10 has another shape or spin than HSE06, and rev-vdW-DF2 starts from that.", "HSE06": -0.87, "screened hybrid": -0.88}, {"member": "Ge_Mo in MoSe₂", "note": "HSE06's gap is 1.98 eV. At the charge 0, r²SCAN+rVV10 has another shape or spin than HSE06, and rev-vdW-DF2 starts from that.", "HSE06": -0.73, "screened hybrid": -0.74, "r²SCAN+rVV10": -0.74, "rev-vdW-DF2": -0.79}, {"member": "Ge_Mo in MoTe₂", "note": "HSE06's gap is 1.57 eV.", "HSE06": -0.6, "screened hybrid": -0.6, "r²SCAN+rVV10": -0.6, "rev-vdW-DF2": -0.64}, {"member": "Ge_B in h-BN", "note": "HSE06's gap is 5.67 eV.", "HSE06": -1.97, "screened hybrid": -1.84, "r²SCAN+rVV10": -2.34, "rev-vdW-DF2": -2.1}, {"member": "Ge_In in InSe", "note": "HSE06's gap is 2.27 eV.", "HSE06": 0.54, "screened hybrid": 0.54, "r²SCAN+rVV10": 0.41, "rev-vdW-DF2": 0.29}, {"member": "Ge_Hf in HfS₂", "note": "HSE06's gap is 2.18 eV. In HSE06 the perfect sheet's own level for trapped holes is deeper than this one or within 0.2 eV of it, so in this step the defect holds them little better, if at all. At the charge 0, r²SCAN+rVV10 has another shape or spin than HSE06, and rev-vdW-DF2 starts from that. In HSE06 the charge +1 is never the lowest (negative U).", "HSE06": -1.21, "screened hybrid": -1.24}, {"member": "Ge_Hf in HfSe₂", "note": "No such level was found in or near the gap."}, {"member": "Ge_Zr in ZrSe₂", "note": "No such level was found in or near the gap, though a (+2/0) level was."}, {"member": "Ge_Pt in PtSe₂", "note": "No such level was found in or near the gap."}, {"member": "Ge_Sn in SnS₂", "note": "HSE06's gap is 2.52 eV. In HSE06 and the screened hybrid the perfect sheet's own level for trapped holes is deeper than this one or within 0.2 eV of it, so in this step the defect holds them little better, if at all. At the charge +1 the carrier is lower when spread over the cell in r²SCAN+rVV10, where a higher state that holds it is counted. In HSE06 the charge +1 is never the lowest (negative U).", "HSE06": -1.38, "screened hybrid": -1.39, "r²SCAN+rVV10": -1.37}, {"member": "Ge_Sn in SnSe₂", "note": "HSE06's gap is 1.52 eV. The defect overlaps its images, so this value depends on the cell's size. In r²SCAN+rVV10 it moves by -0.13 eV from Γ to the zone's boundary. In HSE06 and the screened hybrid the perfect sheet's own level for trapped holes is deeper than this one or within 0.2 eV of it, so in this step the defect holds them little better, if at all. At the charge +1 the carrier is lower when spread over the cell in r²SCAN+rVV10, where a higher state that holds it is counted. In HSE06 the charge +1 is never the lowest (negative U).", "HSE06": -0.92, "screened hybrid": -1.08, "r²SCAN+rVV10": -1.18, "rev-vdW-DF2": -0.69}, {"member": "Ge_Ga in GaSe", "note": "HSE06's gap is 2.85 eV.", "HSE06": 0.42, "screened hybrid": 0.38, "r²SCAN+rVV10": 0.26, "rev-vdW-DF2": 0.28}, {"member": "Ge_Ga in GaS", "note": "HSE06's gap is 3.24 eV.", "HSE06": 0.55, "screened hybrid": 0.53, "r²SCAN+rVV10": 0.41, "rev-vdW-DF2": 0.29}, {"member": "Ge_Ga in GaTe", "note": "HSE06's gap is 2.17 eV.", "HSE06": 0.24, "screened hybrid": 0.21, "r²SCAN+rVV10": 0.17, "rev-vdW-DF2": 0.07}, {"member": "Ge_Si in MoSi₂N₄", "note": "No such level was found in or near the gap."}, {"member": "Ge_Si in WSi₂N₄", "note": "No such level was found in or near the gap."}, {"member": "Ge_Sn in SnO", "note": "HSE06's gap is 3.99 eV. In HSE06 the charge +1 is never the lowest (negative U).", "HSE06": -1.56, "screened hybrid": -1.55, "r²SCAN+rVV10": -1.62, "rev-vdW-DF2": -1.64}, {"member": "Ge_Sn in SnS", "note": "HSE06's gap is 2.23 eV. In HSE06 and the screened hybrid the perfect sheet's own level for trapped holes is deeper than this one or within 0.2 eV of it, so in this step the defect holds them little better, if at all. In HSE06 the charge +1 is never the lowest (negative U).", "HSE06": -1.2, "screened hybrid": -1.24}, {"member": "Ge_Sn in SnSe", "note": "No such level was found in or near the gap."}, {"member": "Ge_Bi in BiOCl", "note": "HSE06's gap is 3.77 eV. At the charge +1 the same atoms were 0.5 eV lower as another defect, in r²SCAN+rVV10's rough search, which isn't counted. In HSE06 the charge 0 is never the lowest (negative U).", "HSE06": 0.55, "screened hybrid": 0.45, "r²SCAN+rVV10": 0.15, "rev-vdW-DF2": 0.17}]}, {"quantity": "the (0/-1) level, in eV above the middle of each method's own gap", "methods_and_checks": ["Plane-wave DFT, of single defects or pairs in free-standing monolayers, in cells of 72 to 252 sites at Γ, with no spin–orbit coupling. Each charge's lowest shape and spin was searched for, and charged cells are corrected to a lone defect. HSE06, r²SCAN+rVV10 and rev-vdW-DF2 are relaxed on their own lattices. The screened hybrid, whose exact exchange follows the sheet's screening, is a single point on HSE06's structure. X_Y is X on a site of Y, v a vacancy, ad an adatom and i an interstitial. The levels missed their lab check, by about 15% of the gap against 12 that were measured on substrates, and ordered those no better than chance. HSE06's type of doping was right in 24 of 26 cases. No formation energy was checked against a measurement."], "members": [{"member": "Ge_Mo in MoS₂", "note": "HSE06's gap is 2.22 eV.", "HSE06": 0.04, "screened hybrid": 0.07, "r²SCAN+rVV10": 0.05, "rev-vdW-DF2": 0.03}, {"member": "Ge_W in WS₂", "note": "HSE06's gap is 2.36 eV.", "HSE06": -0.03, "screened hybrid": 0.0, "r²SCAN+rVV10": 0.01, "rev-vdW-DF2": -0.01}, {"member": "Ge_W in WSe₂", "note": "HSE06's gap is 2.08 eV. At the charge 0, r²SCAN+rVV10 has another shape or spin than HSE06, and rev-vdW-DF2 starts from that.", "HSE06": -0.01, "screened hybrid": 0.07, "r²SCAN+rVV10": 0.05}, {"member": "Ge_Mo in MoSe₂", "note": "HSE06's gap is 1.98 eV. At the charge 0, r²SCAN+rVV10 has another shape or spin than HSE06, and rev-vdW-DF2 starts from that.", "HSE06": 0.01, "screened hybrid": 0.1, "r²SCAN+rVV10": 0.07, "rev-vdW-DF2": 0.04}, {"member": "Ge_Mo in MoTe₂", "note": "HSE06's gap is 1.57 eV.", "HSE06": 0.0, "screened hybrid": 0.1, "r²SCAN+rVV10": 0.1, "rev-vdW-DF2": 0.06}, {"member": "Ge_B in h-BN", "note": "HSE06's gap is 5.67 eV.", "HSE06": 0.49, "screened hybrid": 0.75, "r²SCAN+rVV10": 0.16, "rev-vdW-DF2": 0.15}, {"member": "Ge_In in InSe", "note": "HSE06's gap is 2.27 eV.", "HSE06": 0.98, "screened hybrid": 1.0, "r²SCAN+rVV10": 0.9, "rev-vdW-DF2": 0.93}, {"member": "Ge_Hf in HfS₂", "note": "HSE06's gap is 2.18 eV. At the charge 0, r²SCAN+rVV10 has another shape or spin than HSE06, and rev-vdW-DF2 starts from that.", "HSE06": 0.47, "screened hybrid": 0.41, "r²SCAN+rVV10": 0.3, "rev-vdW-DF2": 0.13}, {"member": "Ge_Hf in HfSe₂", "note": "HSE06's gap is 1.36 eV. In rev-vdW-DF2 a carrier spreads over the cell, unlike in HSE06.", "HSE06": 0.13, "screened hybrid": 0.07, "r²SCAN+rVV10": -0.01, "rev-vdW-DF2": -0.2}, {"member": "Ge_Zr in ZrSe₂", "note": "HSE06's gap is 1.21 eV. In rev-vdW-DF2 a carrier spreads over the cell, unlike in HSE06. In HSE06 the charge -1 is never the lowest (negative U).", "HSE06": 0.3, "screened hybrid": 0.25, "r²SCAN+rVV10": 0.18, "rev-vdW-DF2": -0.06}, {"member": "Ge_Pt in PtSe₂", "note": "HSE06's gap is 1.98 eV.", "HSE06": 1.26, "screened hybrid": 1.21, "r²SCAN+rVV10": 1.1}, {"member": "Ge_Sn in SnS₂", "note": "HSE06's gap is 2.52 eV. The defect overlaps its images, so this value depends on the cell's size. In r²SCAN+rVV10 it moves by +0.15 eV from Γ to the zone's boundary.", "HSE06": 1.4, "screened hybrid": 1.4, "r²SCAN+rVV10": 1.18}, {"member": "Ge_Sn in SnSe₂", "note": "HSE06's gap is 1.52 eV. The defect overlaps its images, so this value depends on the cell's size.", "HSE06": 0.9, "screened hybrid": 0.92}, {"member": "Ge_Ga in GaSe", "note": "HSE06's gap is 2.85 eV.", "HSE06": 0.8, "screened hybrid": 0.83, "r²SCAN+rVV10": 0.72, "rev-vdW-DF2": 0.77}, {"member": "Ge_Ga in GaS", "note": "HSE06's gap is 3.24 eV.", "HSE06": 0.88, "screened hybrid": 0.87, "r²SCAN+rVV10": 0.83}, {"member": "Ge_Ga in GaTe", "note": "HSE06's gap is 2.17 eV.", "HSE06": 0.71, "screened hybrid": 0.74, "r²SCAN+rVV10": 0.7, "rev-vdW-DF2": 0.63}, {"member": "Ge_Si in MoSi₂N₄", "note": "No such level was found in or near the gap, though a (0/-2) level was."}, {"member": "Ge_Si in WSi₂N₄", "note": "HSE06's gap is 2.64 eV. At the charge -1 the carrier is lower when spread over the cell in HSE06, where a higher state that holds it is counted. In HSE06 the charge -1 is never the lowest (negative U).", "HSE06": 1.64, "screened hybrid": 1.57, "r²SCAN+rVV10": 1.3, "rev-vdW-DF2": 0.9}, {"member": "Ge_Sn in SnO", "note": "HSE06's gap is 3.99 eV. In HSE06 and the screened hybrid the perfect sheet's own level for trapped electrons is deeper than this one or within 0.2 eV of it, so in this step the defect holds them little better, if at all.", "HSE06": 1.71, "screened hybrid": 1.78, "r²SCAN+rVV10": 1.59, "rev-vdW-DF2": 1.6}, {"member": "Ge_Sn in SnS", "note": "No such level was found in or near the gap."}, {"member": "Ge_Sn in SnSe", "note": "No such level was found in or near the gap."}, {"member": "Ge_Bi in BiOCl", "note": "HSE06's gap is 3.77 eV. In HSE06 the charge 0 is never the lowest (negative U).", "HSE06": 0.01, "screened hybrid": 0.1, "r²SCAN+rVV10": -0.06, "rev-vdW-DF2": -0.25}]}]}